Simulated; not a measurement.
{"formula": "NbO2", "space_group": "I4_1/a", "property": "surface energy and band edges", "of": {"face": "(1 0 1)", "termination": "2 O, with Nb at 0.62 Å, 4 O at 0.80 Å, 3 Nb at 0.96 Å, 2 O at 1.38 Å and 2 O at 1.59 Å beneath it as cut"}, "method": {"name": "r²SCAN on a slab", "program": "dft"}, "notes": ["The cut isn't flat, but goes round some atoms.", "The cut breaks 15.6 Nb–O (2.01 to 2.18 Å) and 1.9 Nb–Nb (2.68 Å) bonds per nm², for the two new faces together.", "The slab is bare and stoichiometric. A learned potential (PET-OMat) chose its cut and starting positions, from which r²SCAN relaxed it."], "caution": "Some of these results are doubtful; see the notes after them.", "structure": {"origin_choice": 2, "cell": {"a": 13.728, "c": 5.99}, "sites": [["Nb", "16f", 0.1139, 0.1244, 0.4736], ["Nb", "16f", 0.1251, 0.3845, 0.2206], ["O", "16f", 0.0127, 0.3742, 0.9897], ["O", "16f", 0.0259, 0.3757, 0.5032], ["O", "16f", 0.1251, 0.0129, 0.2572], ["O", "16f", 0.125, 0.0238, 0.7486]], "relaxed_in": "r²SCAN", "starting_structure": "a measured one from the Crystallography Open Database", "slab": {"atoms": 96, "thickness_A": 11.0, "surface_cell": {"a": 10.16, "b": 10.16, "gamma": 85.0}}}, "values": {"surface_energy_J_per_m2": null, "ionisation_energy_eV": null, "electron_affinity_eV": null}, "ground_state": {"method": "r²SCAN", "program": "dft", "energy_above_hull_meV_per_atom": 0, "magnetic_order": "none"}, "notes_on_the_results": {"notes": ["More than 3.5 Å below the face, neighbouring atoms move 0.6 Å against each other as the slab relaxes, so it may no longer be a piece of this crystal. So its figures are unreliable, and none is given as a value.", "The remaining notes are on the crystal's structure and ground state.", "At its size, the gap in r²SCAN is typically 20 to 40% too narrow, by our tests, and can be under half the real one."], "on_the_method": {"known_error": "None applies, since it gives no value."}}, "run_times": {"this_property": ["The learned potential PET-OMat, first guess at the structure, which DFT may not use (48 atoms): 9 s on 4 vCPUs (AMD EPYC).", "The learned potential PET-OMat, screening and relaxations of candidate slabs, 4 runs: from 1.7 min (at most 128 atoms, 1 face) to 11 min (at most 200 atoms, 10 faces) on 16 vCPUs, summing to 18 min.", "r²SCAN relaxation in a fixed cell, 10 runs (cell with vacuum): from 6.8 min (96 atoms, 21 k-points, 4 steps) to 51 min (144 atoms, 21 k-points, 11 steps) on 16 vCPUs, summing to 3.7 h.", "r²SCAN single point, 10 runs: from 71 s (96 atoms, 8 k-points, cell with vacuum) to 13 min (144 atoms, 15 k-points, cell with vacuum) on 16 vCPUs, summing to 48 min.", "r²SCAN single point (48 atoms, 400 k-points): 12 s on one H100 GPU.", "r²SCAN single point, 2 runs (144 atoms, 40 k-points, cell with vacuum): 4.9 to 5.1 min each on 32 vCPUs (AMD EPYC).", "r²SCAN single point (48 atoms, 60 k-points): 76 s on 4 vCPUs (Intel Xeon 6975P-C).", "HSE06 single point with band energies, 2 runs (48 atoms, 24 k-points, bands at 1 k-point): 3.4 to 3.8 min each on 32 vCPUs (AMD EPYC).", "r²SCAN single point with band energies (48 atoms, 24 k-points, bands at 1 k-point): 34 s on 4 vCPUs (AMD EPYC).", "r²SCAN single point with band energies, 2 runs: 11 s (48 atoms, 45 k-points, bands at 1 k-point) and 51 min (144 atoms, 15 k-points, bands at 22 k-points, cell with vacuum) on 16 vCPUs (AMD EPYC).", "HSE06 single point, 3 runs (96 atoms, cell with vacuum): from 34 min (6 k-points) to 67 min (8 k-points) on 32 vCPUs, summing to 2.7 h.", "Together these used 188 vCPU-hours and 12 s of an H100.", "These runs were for 4 cuts of its faces together."]}}